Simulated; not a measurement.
{"formula": "Ba8Pt3Au2", "space_group": "C2/m", "property": "Mössbauer parameters", "of": {"nucleus": "197Au"}, "method": {"name": "r²SCAN", "program": "dft", "known_error": "Those of linear gold(I) were 11 to 38% too small, and those of square-planar gold(III) up to 1.9 mm/s off, most of all where the measured one is near zero."}, "notes": ["Spin–orbit coupling is left out, which can move the gradients at and beside Pt and Au. In our tests it moved some heavy elements' by next to nothing, and Bi's in Bi₂Se₃ by over half.", "The line was fitted to shifts from −1.47 to +2.45 mm/s, so one outside that range may be further off."], "values": {"sites": {"Au": {"isomer_shift_mm_per_s": null, "quadrupole_splitting_mm_per_s": 0.18, "Vzz_1e21_V_per_m2": 1.57, "asymmetry": 0.76, "Vzz_axis": "towards a neighbouring Ba"}}}, "structure": {"cell": {"a": 16.749, "b": 9.058, "c": 7.79, "beta": 109.49}, "sites": [["Ba", "4i", 0.1081, 0, 0.4165], ["Ba", "4i", 0.3893, 0, 0.5869], ["Ba", "8j", 0.1164, 0.2355, 0.9087], ["Pt", "2a", 0, 0, 0], ["Pt", "4h", 0, 0.2556, 0.5], ["Au", "4i", 0.257, 0, 0.8354]], "relaxed_in": "r²SCAN", "starting_structure": "a calculated one from the Alexandria database"}, "ground_state": {"method": "r²SCAN", "program": "dft", "energy_above_hull_meV_per_atom": 37, "magnetic_order": "none"}, "notes_on_the_results": {"notes": ["The parameters are for atoms at rest. Velocities are for the γ ray of 77.3 keV. The splitting has the sign of eQVzz, for the ground level's tabulated quadrupole moment Q of +547 mb (Stone, IAEA, INDC(NDS)-0833, 2021).", "At Au the isomer shift comes out as +8.08 mm/s.", "At Au, a coarser mesh of k-points changes the quadrupole splitting by 0.02 mm/s.", "By Löwdin's projections in the DFT code, Au's d orbitals hold 9.74 electrons, and dxy + dx²−y² − (dxz + dyz)/2 − dz² is +0.01, with z along the axis of Vzz. These counts move charge from anions to cations, so they compare only between sites with like neighbours, and to about 0.03 electron. A positive imbalance makes Vzz more positive, but uneven p orbitals, which aren't counted, often outweigh it.", "The isomer shift is against a source in Pt, from the density at the nucleus by a straight line that is fitted to the measured shifts of 12 sites. It misses those by nearly a fifth of their range, so the shift isn't given as a value."]}, "run_times": {"this_property": ["r²SCAN single point with electric field gradients (13 atoms, 384 k-points): 96 s on 16 vCPUs (Intel Xeon).", "r²SCAN single point with electric field gradients on a coarser k-mesh as a check (13 atoms, 189 k-points): 1.9 min on 4 vCPUs (Intel Xeon).", "r²SCAN single point (13 atoms, 189 k-points): 31 s on 16 vCPUs (AMD EPYC).", "Together these used 41 vCPU-minutes."]}}